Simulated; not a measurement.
{"step": "Ti(CH3CH(CH3)O)2(NH)* → Ti(CH3CH(CH3)O)2N* + H*", "face": "TiN(100)", "about": "Part of a network of reactions for the thermal atomic layer deposition of TiN on itself. The slab was cut from the crystal at rev-vdW-DF2's lattice (a = 4.230 Å), and is 6.4 Å thick, with its lowest 50% of atoms held and N and Ti outermost. In rev-vdW-DF2 it had the lowest surface energy of 6 endings with the film's own formula, of 6 low-index faces that aren't polar, each in its smallest cell. In rev-vdW-DF2's tests of this slab with Cl, CO and an adatom, a finer k-mesh than the energies' moved an energy of adsorption by up to 0.03 eV (1.4%), a wider cell (where the site was the same) by 0.010 eV (0.5%), and more held layers by 0.12 eV (6.2%), where the percentages are of those energies' mean size. Its low work function can bring the program's warning of density in the vacuum, but 7.5 Å more vacuum moved the energies of NH₃, NH₂ and Br by under 0.001 eV (0.1% of their binding). Vibrations are taken on a rigid slab, so by the reduced mass the stretch of a bond to one of its N, other than H's, can be a quarter or more too low.", "method": "Plane-wave PAW DFT in our DFT code. rev-vdW-DF2 made the structures and vibrations, from starts that learned potentials proposed, and r²SCAN+rVV10, optB88-vdW and RPBE are single points on those structures. optB88-vdW is close kin to rev-vdW-DF2, so their agreement shows little, and RPBE has no dispersion, so it binds large fragments too weakly. A star marks what is adsorbed. Each fragment is alone in its cell on a clean face, where a film that grows is crowded and rough. Energies are electronic, with no zero-point energy unless they say so. The slab is Ti60N60, with its lowest 60 atoms held, in a cell of 1.34 nm² by 25 Å, with a dipole correction. Its k-mesh is 2×2 shifted for structures and 2×2 shifted for energies, which are extrapolated from a Gaussian smearing of 0.2 eV. Each energy had a search for lower electronic states. rev-vdW-DF2's also tested for a magnet, and the other methods have spin only where it found one. Wavenumbers are with the slab held still, so by the reduced mass the stretch of a bond to one of its atoms is too low, by up to about half where that atom is much the lighter. Reactants and products are each at their lowest found, and apart, from runs that aren't among those timed here. Atoms count as bonded within 1.22 times the sum of their covalent radii plus 0.1 Å, and hollows of different stacking aren't told apart.", "search": "The learned potential PET-MAD began 18 scans and 40 guesses with the bonds half made, and refined the lowest, which it also tried at 24 other places. Another learned potential climbed from 32 copies of the lowest tops. DFT tried 4 of the lowest paths, and a lower one may exist. Moves between sites and conformers are taken to be faster than the step. One calculator jumped between all these structures, which is the likely cause of any warning on its trajectory's energy.", "known_errors": ["Against 15 barriers of small molecules on Ru, Rh, Ir and NiAl, derived from measurements (three are those of functionals that match molecular beams, one of them RPBE), the mean absolute error was 0.41 eV (46% of the mean size) in rev-vdW-DF2, 0.50 (55%) in r²SCAN+rVV10, 0.35 (39%) in optB88-vdW and 0.16 (18%) in RPBE. On average rev-vdW-DF2 put the 7 from the gas 0.56 eV (77%) too low, the 5 splittings on the surface 0.29 eV (31%) too low and the 3 recombinations 0.28 eV (22%) too high. In rev-vdW-DF2, 29 differences between them of over 0.2 eV (0.87 on average) were 58% off, and 86% had the right sign. So rev-vdW-DF2 missed our pass mark (0.2 eV and 25%, with differences under 50% off and 85% right in sign). RPBE met it. Trends between faces are barely tested. No measured case had a halogen, a precursor or a large ligand, or was on Mo or a silicide.", "In all 26 whole reactions that were checked against tabulated enthalpies (of metal halides, carbonyls and RuO₄), all four methods put the way from the gaseous precursor to the film too far uphill, by a mean 1.6 to 1.9 eV a molecule (47% to 57% of the mean size). Their spread doesn't show this error, and how it's shared among the steps is unknown.", "A random 162 steps were searched again on PET-MAD alone, about three times as hard and from another seed. In rev-vdW-DF2 its top was over 0.1 eV lower (about 14% of a typical barrier) in 24, and that much higher in 11. Only 10 of the lower ones were converged saddles that lead to the products, and those were at most 0.5 eV lower.", "As a test of the program alone, VASP made r²SCAN+rVV10 single points on the same structures for 1099 steps of smaller fragments without spin. Its barriers differed from our DFT code's by a mean 0.004 eV (0.6% of their mean size), and by at most 0.03."], "outcome": "The top is a saddle that was converged on DFT's forces, with a negative curvature along its mode. DFT relaxations from its two sides gave the structures before and after it. Those could stop at 0.05 eV/Å, so either may be a shelf and no true minimum.", "top_above_the_reactants_eV": {"rev-vdW-DF2": 1.21, "r²SCAN+rVV10": 1.22, "optB88-vdW": 1.26, "RPBE": 1.38, "range": "0.17 eV, 13% of their mean size (0.05 eV without RPBE)"}, "reaction_energy_eV": {"rev-vdW-DF2": 0.73, "r²SCAN+rVV10": 0.55, "optB88-vdW": 0.63, "RPBE": 0.68, "range": "0.18 eV, 28% of their mean size (0.18 eV without RPBE)", "signs": "agree"}, "rates": {"about": "By transition-state theory, at kT/h over the highest in free energy of the top and the two sides, with no tunnelling, diffusion or count of equivalent paths. Where two fragments meet, a constant is per site, and is to be multiplied by both coverages. The adsorbate's atoms vibrate harmonically on a rigid slab, with imaginary modes and those under 50 cm⁻¹ raised to that, which understates the entropy of what is loosely bound.", "°C": [200, 300, 400], "forward": {"rev-vdW-DF2_zero_point_change_to_the_top_eV": -0.1, "rev-vdW-DF2_prefactor_over_the_top_at_300_°C_per_s": "9.6e+11", "log10_rate_constant_per_s": {"rev-vdW-DF2": [0.2, 2.2, 3.7], "r²SCAN+rVV10": [0.0, 2.1, 3.6], "optB88-vdW": [-0.4, 1.7, 3.3], "RPBE": [-1.7, 0.7, 2.4], "range": [1.9, 1.5, 1.3], "range_without_RPBE": [0.6, 0.5, 0.4]}}, "backward": {"rev-vdW-DF2_zero_point_change_to_the_top_eV": 0.0, "rev-vdW-DF2_prefactor_over_the_top_at_300_°C_per_s": "4.2e+12", "log10_rate_constant_per_s": {"rev-vdW-DF2": [7.5, 8.4, 9.1], "r²SCAN+rVV10": [5.5, 6.7, 7.6], "optB88-vdW": [5.8, 7.0, 7.9], "RPBE": [5.1, 6.4, 7.3], "range": [2.4, 2.0, 1.8], "range_without_RPBE": [2.0, 1.7, 1.5]}}}, "in_rev-vdW-DF2": {"apart": {"Ti(CH3CH(CH3)O)2(NH)*": "Ti to 1 N and 4 Ti; O to 1 Ti (×2); N to 1 Ti", "Ti(CH3CH(CH3)O)2N*": "Ti to 1 N and 4 Ti; O to 1 Ti (×2); N to 1 Ti", "H*": "H to 1 Ti"}, "along_the_path": {"before": {"eV_against_the_top_on_the_structures_mesh": -1.15, "parting_N24–H25_Å": 1.02, "bonded": "Ti to 1 N and 4 Ti; O to 1 Ti (×2); N to 1 Ti"}, "top": {"eV_against_the_top_on_the_structures_mesh": 0.0, "parting_N24–H25_Å": 1.39, "bonded": "Ti to 1 N and 4 Ti; O to 1 Ti (×2); N to 1 Ti; H to 1 N and 1 Ti"}, "after": {"eV_against_the_top_on_the_structures_mesh": -0.28, "parting_N24–H25_Å": 2.04, "bonded": "Ti to 1 N and 4 Ti; O to 1 Ti (×2); N to 1 Ti; H to 1 N"}}, "at_the_top": {"bonds_to_the_slab_Å": {"Ti1–N(s)": [1.94], "Ti1–Ti(s)": [2.79, 2.94, 3.0, 3.28], "O12–Ti(s)": [2.18], "O23–Ti(s)": [2.2], "N24–Ti(s)": [2.0], "H25–N(s)": [1.29], "H25–Ti(s)": [2.03]}, "own_bonds_Å": {"C2–C6": 1.52, "C6–C8": 1.52, "Ti1–O12": 1.99, "C6–O12": 1.43, "C13–C17": 1.53, "C17–C19": 1.53, "Ti1–O23": 1.97, "C17–O23": 1.43, "Ti1–N24": 1.77}, "bader_charge_e": -0.44, "bader_charges_e": {"Ti1": 1.81, "C2": -0.0, "C6": 0.53, "C8": 0.02, "O12": -1.19, "C13": 0.01, "C17": 0.53, "C19": 0.01, "O23": -1.19, "N24": -1.27}, "work_function_eV": {"clean": 3.18, "with_it": 2.94}, "d_band_centre_of_the_bonded_atoms_when_clean_eV": 0.79, "largest_move_of_a_slab_atom_Å": 0.26, "wavenumbers_cm-1": "1415i 41 47 50 77 84 90 138 147 167 173 203 209 228 246 260 278 286 316 344 368 393 419 445 495 518 527 561 786 819 821 893 893 902 910 936 944 999 1096 1100 1104 1117 1147 1150 1292 1302 1306 1324 1325 1334 1341 1352 1377 1419 1420 1430 1433 1439 1439 1457 1457 2819 2843 2907 2918 2919 2929 2979 2987 2988 2996 3004 3010 3011 3016", "structure_Å": "Ti1 0.00 0.00 1.96; C2 1.73 1.48 4.32; H3 2.01 0.45 4.03; H4 0.75 1.45 4.83; H5 2.47 1.85 5.04; C6 1.65 2.38 3.09; H7 2.65 2.38 2.60; C8 1.27 3.81 3.44; H9 2.00 4.25 4.14; H10 1.24 4.43 2.54; H11 0.27 3.83 3.91; O12 0.71 1.85 2.16; C13 -3.43 -2.32 3.16; H14 -3.80 -2.80 4.07; H15 -3.65 -3.00 2.32; H16 -3.97 -1.37 3.01; C17 -1.92 -2.07 3.25; H18 -1.72 -1.50 4.17; C19 -1.13 -3.38 3.32; H20 -0.05 -3.17 3.31; H21 -1.38 -3.93 4.24; H22 -1.38 -4.02 2.46; O23 -1.49 -1.26 2.15; N24 1.35 -1.15 1.91; H25 0.83 -2.19 1.15; Ti(s) -2.10 1.35 -0.16; Ti(s) 0.87 2.10 0.00; Ti(s) -1.43 -1.63 -0.02; Ti(s) 1.80 -0.82 0.00; N(s) -0.22 0.20 0.04; N(s) 0.50 -2.76 0.05"}}, "notes": ["Whatever has over nine atoms other than H is in a wider cell than the rest. Each energy is taken against its own cell's clean slab."], "run_times": ["a search for a fragment's poses with the learned potential PET-MAD (145 atoms): 1,170 s on 16 vCPUs (Intel Xeon).", "a search for a step's saddles with the learned potential PET-MAD (145 atoms): 1,206 s on 16 vCPUs (Intel Xeon).", "rev-vdW-DF2 search for a saddle and its ends in our DFT code, with the learned potential PET-MAD choosing the steps, 2 runs (145 atoms): 1,454 to 2,437 s each on 16 vCPUs (AMD EPYC, Intel Xeon).", "rev-vdW-DF2 relaxation of a slab in our DFT code (120 atoms): 53 s on 16 vCPUs (AMD EPYC).", "rev-vdW-DF2 single point on a slab in our DFT code, with a search for lower electronic states, 3 runs (120 to 145 atoms): 85 to 949 s each on 16 vCPUs (AMD EPYC, Intel Xeon).", "r²SCAN+rVV10 single point on a slab in our DFT code, with a search for lower electronic states, 2 runs (120 to 145 atoms): 297 to 357 s each on 16 vCPUs (Intel Xeon).", "optB88-vdW single point on a slab in our DFT code, with a search for lower electronic states, 2 runs (120 to 145 atoms): 46 to 63 s each on 16 vCPUs (AMD EPYC).", "RPBE single point on a slab in our DFT code, with a search for lower electronic states, 2 runs (120 to 145 atoms): 45 to 50 s each on 16 vCPUs (Intel Xeon).", "searches for saddles and their ends with a learned potential, and not DFT (145 atoms): 32 s on one shared H100.", "rev-vdW-DF2 force constants of an adsorbate by finite differences in our DFT code, 5 runs (145 atoms): 687 to 2,292 s each on 16 vCPUs (AMD EPYC, Intel Xeon)."]}